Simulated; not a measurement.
{"formula": "Sr2MgGa7", "space_group": "P-4m2", "property": "surface energy and work function", "of": {"face": "(0 0 1)", "terminations": ["half a plane of Sr, with Ga at 1.20 Å beneath it as cut", "half a plane of Sr, with Ga at 1.31 Å beneath it as cut"]}, "method": {"name": "r²SCAN on a slab", "program": "dft", "known_error": "In our r²SCAN tests, work functions were 0.2 eV too low on average and up to 0.7 (37 faces of 16 crystals), and five elements' mean surface energies within 21% of measurement; compounds' are untested."}, "notes": ["The surface stress is rough: in our test on one face of a metal, it went from 0.8 to 1.9 N/m with the mesh and the thickness.", "The cut leaves half of one plane on each side, and a face that ends in a whole plane can have very different values.", "The cut breaks 36.0 Sr–Ga (3.34 to 3.62 Å), 5.1 Ga–Ga (2.52 Å) and 5.1 Sr–Mg (3.62 Å) bonds per nm², for the two new faces together.", "The slab's two sides differ, so its energy and stress are their means, and any pair of numbers is in the order of the terminations.", "The slab is bare and stoichiometric. A learned potential (PET-OMat) chose its cut and starting positions, from which r²SCAN relaxed it, with its middle held. A reconstruction may have been missed, and no other thickness was tried."], "values": {"mean_surface_energy_J_per_m2": 1.04, "work_function_eV": [2.89, 2.7], "mean_tensile_surface_stress_averaged_over_directions_N_per_m": 0.9, "outer_atoms_move_out_from_slab_middle_A": [{"Sr": -0.2}, {"Sr": -0.23}]}, "structure": {"cell": {"a": 4.408, "c": 11.026}, "sites": [["Sr", "2g", 0, 0.5, 0.2605], ["Mg", "1a", 0, 0, 0], ["Ga", "1b", 0.5, 0.5, 0], ["Ga", "1c", 0.5, 0.5, 0.5], ["Ga", "1d", 0, 0, 0.5], ["Ga", "2g", 0, 0.5, 0.6302], ["Ga", "2g", 0, 0.5, 0.8587]], "relaxed_in": "r²SCAN", "starting_structure": "a calculated one from the Alexandria database", "slab": {"atoms": 20, "thickness_A": 11.0, "surface_cell": {"a": 4.41, "b": 8.82, "gamma": 90.0}}}, "ground_state": {"method": "r²SCAN", "program": "dft", "energy_above_hull_meV_per_atom": 0, "magnetic_order": "none"}, "notes_on_the_results": {"notes": ["Another cut of this face gives 1.07 J/m², as the mean of its two sides."]}, "run_times": {"this_property": ["The learned potential PET-OMat, first guess at the structure, which DFT may not use (10 atoms): 8 s on 4 vCPUs (AMD EPYC).", "The learned potential PET-OMat, screening and relaxations of candidate slabs, 3 runs (at most 112 atoms): from 27 s (1 face) to 4.8 min (13 faces) on 16 vCPUs (AMD EPYC), summing to 5.8 min.", "r²SCAN relaxation in a fixed cell, 4 runs (cell with vacuum): from 19 s (10 atoms, 81 k-points, 6 steps) to 67 s (40 atoms, 18 k-points, 5 steps) on 16 vCPUs (AMD EPYC), summing to 2.9 min.", "r²SCAN single point, 7 runs: from 15 s (10 atoms, 1,014 k-points) to 73 s (40 atoms, 45 k-points, cell with vacuum) on 16 vCPUs, summing to 4.0 min.", "r²SCAN single point (10 atoms, 169 k-points, cell with vacuum): 80 s on 4 vCPUs (Intel Xeon).", "Together these used 3.5 vCPU-hours.", "These runs were for 4 cuts of its faces together."]}}